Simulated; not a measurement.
{"formula": "BaCaCuSi3", "space_group": "Fmmm", "property": "Bader charges", "method": {"name": "r²SCAN, with Bader's analysis of the density", "program": "our DFT code", "known_error": "In our tests on over 100 crystals, our DFT code's and VASP's mean charges of an element differed by 0.01 e in the median, and by about 0.3 e at most, in perchlorates, where our DFT code's match a calculation with all the electrons."}, "notes": ["Sites are numbered by element in the order of the structure's list, and are given only where an element's atoms differ by 0.05 e or more.", "A Bader charge is not an oxidation state: in a salt it's usually smaller, and in an alloy it also counts how the atoms share the space.", "Our own script averages the atoms' charges, and gives any maximum of the density on a bond between two like atoms of a non-metal or metalloid to those atoms.", "Electrons between the atoms, as in an electride, count as an atom's unless the density has a maximum there."], "values": {"mean_charges_e": {"Ba": 1.21, "Ca": 1.42, "Cu": -0.44, "Si": -0.73}, "charges_of_unlike_sites_e": {"Si1": -0.82, "Si2": -0.68}, "mean_basin_volumes_Å3": {"Ba": 25.8, "Ca": 15.3, "Cu": 19.8, "Si": 25.6}}, "structure": {"cell": {"a": 8.159, "b": 9.39, "c": 14.376}, "sites": [["Ba", "8f", 0.25, 0.25, 0.25], ["Ca", "8h", 0, 0.2416, 0], ["Cu", "8i", 0, 0, 0.3354], ["Si", "8i", 0, 0, 0.1616], ["Si", "16n", 0.2441, 0, 0.419]], "relaxed_in": "r²SCAN", "starting_structure": "a calculated one from the Open Quantum Materials Database"}, "ground_state": {"method": "r²SCAN", "program": "our DFT code", "energy_above_hull_meV_per_atom": 49, "magnetic_order": "none"}, "run_times": {"this_property": ["Our DFT code, r²SCAN single point with Bader charges (12 atoms, 360 k-points): 19 s on 16 vCPUs (Intel Xeon)."]}}